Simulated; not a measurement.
{"guest": "Ti", "face": "Co(0001)", "about": "Ti in place of Co, from the face inwards. That bears on whether it gathers at the face of a growing film of Co, or is buried in it.", "method": "Plane-wave PAW DFT in VASP 6.6.1, with its usual datasets at 450 eV. rev-vdW-DF2 made the structures, from the proposals of the learned potential PET-MAD. RPBE, BEEF-vdW and r²SCAN+rVV10 are single points on those, with all lengths scaled to each one's own lattice. The face is an ideal one, in a small cell with no other defect, and energies are electronic unless they say otherwise. The slab is Co54, 10.0 Å thick with its lowest 18 atoms held, in a cell of 0.48 nm² by 23.5 Å. Its k-mesh is 3×3 for structures and 5×5 for energies, which are extrapolated from a Gaussian smearing of 0.2 eV, and have a dipole correction. The slab is a ferromagnet in every run, and rev-vdW-DF2's nonlocal term has its form for spin. Against rev-vdW-DF2's, lengths are +1.7% in RPBE, +1.2% in BEEF-vdW, -0.2% in r²SCAN+rVV10. The guest is counted from solid Ti, and the atom that it replaces from ferromagnetic solid Co.", "search": "One Co atom was replaced in each of 3 of its planes. At each site, PET-MAD relaxed 32 starts up to 1.5 Å off the site, and DFT the lowest one or two that stayed within 2.4 Å of it and left the other atoms on theirs. Any structure in which whole planes of the film had slid was set aside, even if lower, since these values are for the unfaulted film. The guest may be lower between the atoms, on top of the face, or where a neighbour has filled the site, none of which is sought here, and nor is any barrier.", "known_errors": ["Our check against measurements, mostly quoted ones, had only lone atoms in pure metals, with no halogen and only two on a lattice site. It added the interstitials' zero-point energies. For the deepest H's energy against the enthalpy of solution in the bulk, in 14 cases (H), rev-vdW-DF2 was off by a mean 0.11 eV (24% of their mean size), and by 21% in the changes between them, which met our mark. The first figure is 42% in RPBE, 52% in BEEF-vdW and 23% in r²SCAN+rVV10. For the face's state against the deepest, beside the enthalpy of segregation, in 15 cases (C, S, Si and H), rev-vdW-DF2 was off by a mean 0.29 eV (23% of their mean size), and by 56% in the changes between them, which missed our mark. The first figure is 25% in RPBE, 25% in BEEF-vdW and 30% in r²SCAN+rVV10. Those on a lattice site were off by 0.70 eV (50%) and 0.75 eV (79%), against measurements that we had marked beforehand as weak.", "In random samples, the differences between a case's states and tops moved by a mean 0.01 eV (1% of their mean size) and at most 0.10 eV, in 174 cases, with two more k-points each way in rev-vdW-DF2. Lone atoms' formation energies then moved by a mean 0.01 eV (1% of their mean size) and at most 0.14 eV, in 171 cases. The Bader charges' grid wasn't tested.", "Our DFT code, a second code with its own datasets, differed on the energies between states and tops by a mean 0.02 eV (1% of their mean size) and at most 0.14 eV, in 122 cases, and in r²SCAN+rVV10 by a mean 0.02 eV (1% of their mean size) and at most 0.15 eV, in 122 cases. It didn't repeat the formation energies.", "On lattice sites, a larger slab moved those differences in rev-vdW-DF2 by a mean 0.11 eV (13% of their mean size) and at most 0.53 eV, in 18 cases, and the formation energies by a mean 0.09 eV (5% of their mean size) and at most 0.59 eV, in 20 cases.", "Between the atoms, a larger slab moved those differences in rev-vdW-DF2 by a mean 0.08 eV (4% of their mean size) and at most 0.37 eV, in 9 cases, and the formation energies by a mean 0.05 eV (4% of their mean size) and at most 0.20 eV, in 9 cases.", "With three times the starts, on the same potential, 1 of 119 states and 1 of 15 tops were new or over 0.05 eV lower."], "sites": [{"site_under_the_outermost_atoms_Å": 0.0, "the_guest_lies": "in the site", "formation_energy_eV": {"rev-vdW-DF2": -0.83, "RPBE": -0.6, "BEEF-vdW": -0.61, "r²SCAN+rVV10": -0.39, "range": "0.44 eV, 72% of their mean size", "signs": "agree"}, "energy_over_that_at_4.0_Å_eV": {"rev-vdW-DF2": -0.17, "RPBE": -0.09, "BEEF-vdW": -0.1, "r²SCAN+rVV10": -0.13, "range": "0.08 eV, 65% of their mean size", "signs": "agree"}, "in_rev-vdW-DF2": {"move_off_the_site_Å": 0.22, "height_over_the_clean_face's_outermost_atoms_Å": 0.22, "nearest_neighbours_Å": {"Co": [2.52, 2.52, 2.52, 2.52, 2.52, 2.52, 2.59, 2.59, 2.59]}, "bader_charge_e": 1.12, "largest_move_of_a_film_atom_Å": 0.04, "change_of_the_cell's_moment_μB": -4.5, "it_and_its_neighbours_Å": "Ti 0.00 0.00 0.22; Co 1.26 -2.18 -0.01; Co -1.26 -2.18 -0.01; Co 2.51 0.00 -0.01; Co -2.51 0.00 -0.01; Co -1.26 2.18 -0.01; Co 1.26 2.18 -0.01; Co 0.00 -1.43 -1.94; Co -1.23 0.71 -1.94; Co 1.23 0.71 -1.94"}}, {"site_under_the_outermost_atoms_Å": 1.9, "the_guest_lies": "in the site", "formation_energy_eV": {"rev-vdW-DF2": -0.71, "RPBE": -0.57, "BEEF-vdW": -0.58, "r²SCAN+rVV10": -0.31, "range": "0.40 eV, 74% of their mean size", "signs": "agree"}, "energy_over_that_at_4.0_Å_eV": {"rev-vdW-DF2": -0.06, "RPBE": -0.06, "BEEF-vdW": -0.07, "r²SCAN+rVV10": -0.05, "range": "0.02 eV, of values near zero", "signs": "agree"}, "in_rev-vdW-DF2": {"move_off_the_site_Å": 0.04, "height_over_the_clean_face's_outermost_atoms_Å": -1.9, "nearest_neighbours_Å": {"Co": [2.46, 2.46, 2.46, 2.5, 2.5, 2.5, 2.5, 2.5, 2.5, 2.55, 2.55, 2.55]}, "bader_charge_e": 1.19, "largest_move_of_a_film_atom_Å": 0.09, "change_of_the_cell's_moment_μB": -4.6, "it_and_its_neighbours_Å": "Ti 0.00 0.00 -1.90; Co 0.00 1.45 0.09; Co 1.26 -0.73 0.09; Co -1.26 -0.73 0.09; Co 1.25 2.17 -1.93; Co 2.50 0.00 -1.93; Co -1.25 2.17 -1.93; Co 1.26 -2.17 -1.93; Co -1.26 -2.17 -1.93; Co -2.50 0.00 -1.93; Co 1.25 -0.72 -3.99; Co -1.25 -0.72 -3.99; Co 0.00 1.45 -3.99"}}, {"site_under_the_outermost_atoms_Å": 4.0, "the_guest_lies": "in the site", "formation_energy_eV": {"rev-vdW-DF2": -0.65, "RPBE": -0.51, "BEEF-vdW": -0.51, "r²SCAN+rVV10": -0.26, "range": "0.39 eV, 81% of their mean size", "signs": "agree"}, "in_rev-vdW-DF2": {"move_off_the_site_Å": 0.0, "height_over_the_clean_face's_outermost_atoms_Å": -3.96, "nearest_neighbours_Å": {"Co": [2.48, 2.48, 2.48, 2.5, 2.5, 2.5, 2.5, 2.5, 2.5, 2.54, 2.54, 2.54]}, "bader_charge_e": 1.19, "largest_move_of_a_film_atom_Å": 0.07, "change_of_the_cell's_moment_μB": -4.5, "it_and_its_neighbours_Å": "Ti 0.00 0.00 -3.96; Co 0.00 -1.45 -5.98; Co -1.26 0.73 -5.98; Co 1.26 0.73 -5.98; Co 1.25 -2.17 -3.95; Co -2.50 0.00 -3.95; Co -1.25 -2.17 -3.95; Co 2.50 0.00 -3.95; Co -1.26 2.17 -3.95; Co 1.26 2.17 -3.95; Co 0.00 -1.45 -1.87; Co -1.26 0.73 -1.87; Co 1.26 0.73 -1.87"}}], "run_times": ["rev-vdW-DF2 single points on a crystal at several volumes in VASP, 2 runs (2 atoms): 432 to 539 s each on 16 vCPUs (AMD EPYC).", "RPBE single points on a crystal at several volumes in VASP, 2 runs (2 atoms): 63 to 76 s each on 16 vCPUs (AMD EPYC).", "BEEF-vdW single points on a crystal at several volumes in VASP, 2 runs (2 atoms): 399 to 542 s each on 16 vCPUs (AMD EPYC).", "r²SCAN+rVV10 single points on a crystal at several volumes in VASP, 2 runs (2 atoms): 160 to 214 s each on 16 vCPUs (AMD EPYC).", "a search with the learned potential PET-MAD, 4 runs (54 atoms): 36 to 53 s each on 16 vCPUs (AMD EPYC, Intel Xeon).", "rev-vdW-DF2 relaxation of a slab in VASP, with the learned potential PET-MAD choosing the steps, 5 runs (54 atoms): 1,982 to 3,152 s each on 16 vCPUs (AMD EPYC).", "rev-vdW-DF2 single point on a slab in VASP, with Bader's charges by critic2, 4 runs (54 atoms): 1,718 to 3,205 s each on 16 vCPUs (AMD EPYC, Intel Xeon).", "RPBE, BEEF-vdW and r²SCAN+rVV10 single points on a slab in VASP, 4 runs (54 atoms): 6,265 to 12,283 s each on 16 vCPUs (AMD EPYC, Intel Xeon)."]}